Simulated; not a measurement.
{"formula": "Ca3LaGa4", "space_group": "P4/mmm", "property": "electric field gradients and quadrupole couplings", "method": {"name": "r²SCAN", "program": "dft", "known_error": "In our tests on 74 crystals, 83 quadrupole couplings of various elements lay typically 10% from the measured ones, and within 25% four times in five, though small ones can be far off."}, "notes": ["The gradients are for atoms at rest. Vzz is the tensor's principal value of largest size. A coupling is the size of eQVzz/h, for the isotope's tabulated quadrupole moment Q (Stone, IAEA, INDC(NDS)-0833, 2021). A site's number counts its element's sites in the structure's order."], "caution": "Some of these results are doubtful; see the notes after them.", "values": {"sites": {"Ca1": {"Vzz_1e21_V_per_m2": 0.51, "asymmetry": 0.0, "isotope": "43Ca", "quadrupole_coupling_size_MHz": 0.502, "highest_NQR_line_MHz": 0.108}, "Ca2": {"Vzz_1e21_V_per_m2": -0.04, "asymmetry": 0.0, "isotope": "43Ca", "quadrupole_coupling_size_MHz": 0.043, "highest_NQR_line_MHz": 0.009}, "Ca3": {"Vzz_1e21_V_per_m2": -0.4, "asymmetry": 0.0, "isotope": "43Ca", "quadrupole_coupling_size_MHz": 0.396, "highest_NQR_line_MHz": 0.085}, "La": {"Vzz_1e21_V_per_m2": -4.07, "asymmetry": 0.0, "isotope": "139La", "quadrupole_coupling_size_MHz": 20.3, "highest_NQR_line_MHz": 4.34}, "Ga": {"Vzz_1e21_V_per_m2": 0.99, "asymmetry": 0.23, "Vzz_axis": "at right angles to c", "isotope": "69Ga", "quadrupole_coupling_size_MHz": 4.08, "highest_NQR_line_MHz": 2.06}}}, "structure": {"cell": {"a": 5.194, "c": 7.423}, "sites": [["Ca", "1a", 0, 0, 0], ["Ca", "1b", 0, 0, 0.5], ["Ca", "1c", 0.5, 0.5, 0], ["La", "1d", 0.5, 0.5, 0.5], ["Ga", "4i", 0, 0.5, 0.2405]], "relaxed_in": "r²SCAN", "starting_structure": "a calculated one from the Alexandria database"}, "ground_state": {"method": "r²SCAN", "program": "dft", "energy_above_hull_meV_per_atom": 79, "magnetic_order": "none"}, "notes_on_the_results": {"notes": ["At Ga, a coarser mesh of k-points changes the gradient by 8%.", "By Löwdin's projections, Ga's p orbital along the axis of Vzz holds 0.76 electrons, and the two across it 0.75 each on average. These counts move charge from anions to cations, so they compare only between sites with like neighbours, and to about 0.03 electron. In our tests an imbalance of under 0.2 electron followed the gradient poorly.", "At Ca1, Ca2, Ca3 and La, a coarser mesh of k-points may change the gradient by up to a quarter, or by 0.04 × 10²¹ V/m² where it is small."]}, "run_times": {"this_property": ["r²SCAN single point with electric field gradients (8 atoms, 1,936 k-points): 14 s on 16 vCPUs (AMD EPYC).", "r²SCAN single point with electric field gradients (8 atoms, 864 k-points): 32 s on 4 vCPUs (AMD EPYC).", "r²SCAN single point (8 atoms, 490 k-points): 19 s on 4 vCPUs (AMD EPYC).", "Together these used 7.1 vCPU-minutes."]}}